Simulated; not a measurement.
{"formula": "Zr3Ni", "space_group": "P4/mmm", "property": "orbital make-up of the electronic states", "method": {"name": "r²SCAN, with Löwdin's projections of the states", "program": "our DFT code", "known_error": "In our tests on 61 crystals, our DFT code and VASP agreed within 0.05 eV on a centre and 1 point on a share nine times in ten, but another choice of orbitals often changes a share by 10 to 60% of itself, and typically moves a centre by 0.1 eV, or by 0.3 for an early metal's d and 0.7 for a metal's p."}, "notes": ["Our DFT code projects the states on free atoms' orbitals, made orthogonal by Löwdin's method, and our own script averages over energy, so counts and shares are approximate.", "A shell's centre is the mean energy of the middle 80% of its filled states, over all its element's atoms, and its marks are the means around their 10% and 90% points. Its count includes its share of the bonds, so a formally empty shell has one too.", "Energies are from the Fermi level, and states are counted down to −12 eV, or −17 for Zr 4d. A shell may have gaps between its marks, so its centre is a mean and needn't be a level. Weight in a distant band can pull a mark far out, and the centre too.", "Densities of states are of both spins, and are converged to about 5%, except beside narrow peaks and in dips. Those at the Fermi level are averaged over about 0.1 eV, so beside a steep edge they take in its tail.", "The rest of the states lies in shells that aren't named, such as most elements' outer s, or in no orbital, as between the atoms. Most metals' empty p shells aren't projected on, so their neighbours' counts and shares take in part of that weight."], "caution": "The crystal's structure or ground state is in some doubt; see the notes after the results.", "structure": {"cell": {"a": 3.223, "c": 7.536}, "sites": [["Zr", "1a", 0, 0, 0], ["Zr", "2h", 0.5, 0.5, 0.2884], ["Ni", "1b", 0, 0, 0.5]], "relaxed_in": "r²SCAN", "starting_structure": "a calculated one from the Alexandria database"}, "values": {"filled_shells": {"Zr 4d": {"electrons_per_atom": 3.1, "centre_eV": -1.62, "lower_mark_eV": -3.3, "upper_mark_eV": -0.3}, "Ni 3d": {"electrons_per_atom": 8.8, "centre_eV": -2.16, "lower_mark_eV": -3.0, "upper_mark_eV": -0.9}}, "states_at_the_fermi_level_per_eV_per_atom": 0.81, "mean_states_per_eV_per_atom_in_ranges_from_the_fermi_level": {"−1.5 to 0 eV": 1.2, "−0.3 to 0 eV": 0.91, "0 to 0.3 eV": 0.68, "0 to 1.5 eV": 1.05}, "shares_at_the_fermi_level_percent": {"Zr 4d": 67, "Ni 3d": 16, "the rest": 16}, "states_at_the_fermi_level_per_eV_per_atom_of_its_element": {"Zr 4d": 0.72, "Ni 3d": 0.52}}, "ground_state": {"method": "r²SCAN", "program": "our DFT code", "energy_above_hull_meV_per_atom": 60, "magnetic_order": "none"}, "notes_on_the_results": {"notes": ["Within 1.5 eV of the Fermi level the density of states, per eV and atom and averaged over about 0.1 eV, is highest (1.45) at −1.25 eV. Within 1.5 eV of the Fermi level it is lowest (0.65) at +0.20 eV.", "The remaining notes are on the crystal's structure and ground state.", "Another structure of this formula, one built by analogy with a form of Zr₃Fe, in space group Cmcm, lies 55 meV per atom below the crystal."]}, "run_times": {"this_property": ["Our DFT code, r²SCAN single point with density of states (4 atoms, 605 k-points, 3,600-point k-mesh for the density of states): 29 s on 4 vCPUs (Intel Xeon)."]}}